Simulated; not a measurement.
{"formula": "PbMnIrO6", "space_group": "P-31c", "property": "orbital make-up of the electronic states", "method": {"name": "r²SCAN+U (U = 1.7 eV on Mn), with Löwdin's projections of the states", "program": "our DFT code", "known_error": "In our tests on eleven compounds of Cr to Ni, VASP's U, which acts on other orbitals than our DFT code's, gave the d states 1 to 9 points more of the valence edge, in one made the lowest empty state another band's, and moved the d states' centre up by up to 0.4 eV and the anion's p down by up to 0.6 in the five where those were compared, while another choice of orbitals often changes a share by 10 to 60% of itself."}, "notes": ["Our DFT code projects the states on free atoms' orbitals, made orthogonal by Löwdin's method, and our own script averages over energy, so counts and shares are approximate.", "A shell's centre is the mean energy of the middle 80% of its filled states, over all its element's atoms, and its marks are the means around their 10% and 90% points. Its count includes its share of the bonds, so a formally empty shell has one too.", "What a shell has below the lowest energy that is counted, as in the 2s bands of N, O and F, is left out, so its count can be short.", "Energies are from the valence-band top, and states are counted down to −12 eV, or −17 for Pb 6s. A shell may have gaps between its marks, so its centre is a mean and needn't be a level. Weight in a distant band can pull a mark far out, and the centre too.", "The U lowers the filled states of the shell that it acts on and raises the empty ones, so these figures depend on its size.", "The shares of the highest filled and the lowest empty state are means over any states that are degenerate with them. Those within 0.3 eV can differ, since a flatter band nearby can outweigh that state.", "The rest of the states lies in shells that aren't named, such as most elements' outer s, or in no orbital, as between the atoms. Most metals' empty p shells aren't projected on, so their neighbours' counts and shares take in part of that weight.", "These states are calculated without spin–orbit coupling, which would split Ir 5d and Pb 6p, and could mix or swap the make-up of the band edges.", "The remaining notes are on the crystal's structure and ground state.", "With spin–orbit coupling a gap in r²SCAN+U is usually too narrow, so it needn't be nearer the real one than the gap without.", "The magnetic orders were compared without spin–orbit coupling, which is strong on Ir, and can change which is lowest.", "r²SCAN+U can choose the wrong magnetic order, or give one to a crystal that really has none."], "caution": "The crystal's structure or ground state is in some doubt; see the notes after the results.", "values": {"filled_shells": {"Pb 6s": {"electrons_per_atom": 1.8, "centre_eV": -5.97, "lower_mark_eV": -8.6, "upper_mark_eV": -1.0}, "Pb 6p": {"electrons_per_atom": 0.8, "centre_eV": -4.45, "lower_mark_eV": -7.3, "upper_mark_eV": -1.8}, "Mn 3d": {"electrons_per_atom": 4.8, "centre_eV": -4.83, "lower_mark_eV": -7.0, "upper_mark_eV": -2.1}, "Ir 5d": {"electrons_per_atom": 6.1, "centre_eV": -5.3, "lower_mark_eV": -7.5, "upper_mark_eV": -1.0}, "O 2p": {"electrons_per_atom": 4.8, "centre_eV": -4.01, "lower_mark_eV": -7.1, "upper_mark_eV": -1.5}}, "shares_within_0.3_eV_of_the_valence_band_top_percent": {"O 2p": 67, "Pb 6s": 26, "Ir 5d": 3, "Mn 3d": 1, "the rest": 3}, "shares_within_0.3_eV_of_the_conduction_band_bottom_percent": {"Ir 5d": 48, "O 2p": 43, "Mn 3d": 5, "Pb 6p": 2, "the rest": 3}, "shares_of_the_highest_filled_state_percent": {"O 2p": 69, "Pb 6s": 29, "the rest": 2}, "shares_of_the_lowest_empty_state_percent": {"Ir 5d": 52, "O 2p": 39, "Mn 3d": 3, "Pb 6p": 3, "the rest": 4}}, "structure": {"cell": {"a": 5.102, "c": 10.427}, "sites": [["Pb", "2b", 0, 0, 0], ["Mn", "2c", "1/3", "2/3", 0.25], ["Ir", "2d", "2/3", "1/3", 0.25], ["O", "12i", 0.0047, 0.3801, 0.1492]], "relaxed_in": "r²SCAN+U (U = 1.7 eV on Mn)", "starting_structure": "a calculated one from the Alexandria database"}, "ground_state": {"method": "r²SCAN+U", "program": "our DFT code", "energy_above_hull_meV_per_atom": 31, "magnetic_order": "antiferromagnetic"}, "notes_on_the_results": {"notes": ["The remaining notes are on the crystal's structure and ground state.", "The electrons with a U may settle in several states, and this is the lowest that a search found in this cell.", "The crystal has moments on Ir, which has no U, and in our tests on such compounds so narrow a gap in r²SCAN+U was typically a seventh of HSE06's."]}, "run_times": {"this_property": ["Our DFT code, r²SCAN+U single point with density of states (18 atoms, 147 k-points, 1,014-point k-mesh for the density of states, spin-polarised): 2.7 min on 16 vCPUs (Intel Xeon)."]}}